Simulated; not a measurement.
{"formula": "Ba3IrO7", "space_group": "P4/mbm", "property": "electronic permittivity and Born charges", "method": {"name": "HSE06 perturbation theory, with the ions held, on the structure from r²SCAN, in its magnetic order", "program": "dft", "known_error": "In our tests of HSE06 on 15 magnetic insulators, beside four in which it gave no value or didn't finish, the electronic permittivity was typically 6% from the measured one, and no crystal's mean error was much over 10%, except in two compounds of Eu, whose values were 20 and 51% too high, but no tested crystal had a moment on a 4d or 5d metal."}, "notes": ["HSE06, or a U, can also open a gap in a crystal that is really a metal, and an insulator's response then doesn't apply to it.", "The indices and the reflectance, at normal incidence, hold well below the gap and above the vibrations, and the polarisability is by Clausius and Mossotti's relation. A single permittivity is a mean over directions, and the single index and the reflectance follow from the mean electronic permittivity. The principal indices are listed lowest first, and the birefringence is their spread.", "Tensors have x along a and y in the plane of a and b, and a Born tensor is that of the atom at its site's listed position, with a row for each direction of the field. An element's sites are numbered in the structure's order.", "The structure's stability wasn't tested in HSE06.", "The remaining notes are on the crystal's structure and ground state.", "Without a U, r²SCAN can turn an insulating oxide or halide with moments into a metal.", "The magnetic orders were compared without spin–orbit coupling, which is strong on Ir, and can change which is lowest.", "r²SCAN can give a metal moments that are too large, or that the real one lacks, and can choose the wrong order."], "caution": "Some of these results are doubtful; see the notes after them.", "values": {"electronic_permittivity": 8.31, "refractive_index": 2.88, "principal_refractive_indices": [2.771, 2.938, 2.938], "birefringence": 0.168, "reflectance_below_the_gap": 0.235, "electronic_polarisability_Å3_per_formula_unit": 29.4, "electronic_permittivity_tensor": [[8.63, 0, 0], [0, 8.63, 0], [0, 0, 7.68]], "born_charges_e": [{"site": "Ba1", "mean": 2.89, "tensor": [[3.12, 0.32, 0], [-0.32, 3.12, 0], [0, 0, 2.44]]}, {"site": "Ba2", "mean": 2.97, "tensor": [[2.6, 0.74, 0], [0.74, 2.6, 0], [0, 0, 3.71]]}, {"site": "Ir", "mean": 8.02, "tensor": [[8.0, -0.44, 0], [-0.44, 8.0, 0], [0, 0, 8.04]]}, {"site": "O1", "mean": -3.16, "tensor": [[-2.97, 0.37, 0], [-0.37, -2.97, 0], [0, 0, -3.55]]}, {"site": "O2", "mean": -2.27, "tensor": [[-2.57, -1.15, 0], [-1.15, -2.57, 0], [0, 0, -1.67]]}, {"site": "O3", "mean": -2.28, "tensor": [[-2.05, -0.84, 1.02], [-0.84, -2.05, 1.02], [0.84, 0.84, -2.75]]}]}, "structure": {"cell": {"a": 7.833, "c": 5.663}, "sites": [["Ba", "2a", 0, 0, 0], ["Ba", "4h", 0.1833, 0.6833, 0.5], ["Ir", "2d", 0, 0.5, 0], ["O", "2b", 0, 0, 0.5], ["O", "4g", 0.1701, 0.6701, 0], ["O", "8k", 0.3829, 0.8829, 0.2364]], "relaxed_in": "r²SCAN", "starting_structure": "a calculated one from the Alexandria database"}, "ground_state": {"method": "r²SCAN", "program": "dft", "energy_above_hull_meV_per_atom": 112, "magnetic_order": "ferromagnetic", "kind_of_order_is_decided_in_this_method": false}, "notes_on_the_results": {"notes": ["Those differ slightly, which adds to the error of any difference between the runs, and can by itself fail a check.", "The field's first k-mesh was too coarse, so HSE06's response is from a finer one.", "The crystal has no gap in r²SCAN, and a separate run found one of 0.26 eV in HSE06. That gap is without spin–orbit coupling, which could narrow or close it.", "Where the gap without exact exchange is narrow or closed, as it is here, HSE06's electronic permittivity can be far off.", "The remaining notes are on the crystal's structure and ground state.", "The magnetic order is undecided, since the lowest states are too close to rank with confidence."]}, "run_times": {"this_property": ["HSE06 single point (22 atoms, 24 k-points, spin-polarised): 46 s on 16 vCPUs (AMD EPYC).", "HSE06 DFPT permittivity and Born charges with their ground state (22 atoms, 24 k-points, spin-polarised): 28 min on 32 vCPUs (AMD EPYC).", "PBEsol+U single point, 8 runs (22 atoms, spin-polarised): from 13 s (16 k-points, light settings) to 21 s (24 k-points) on 4 vCPUs (AMD EPYC), summing to 2.2 min.", "PBEsol+U single point (22 atoms, 250 k-points, spin-polarised): 20 s on 16 vCPUs (AMD EPYC).", "PBEsol+U search for the lowest filling of the orbitals, 2 runs (22 atoms, 8 k-points, spin-polarised, light settings): 12 to 41 s each on 4 vCPUs (AMD EPYC).", "PBEsol+U single point with band energies, 2 runs (22 atoms, 250 k-points, spin-polarised): 16 s (bands at 3 k-points) and 31 s (bands at 88 k-points) on 16 vCPUs (AMD EPYC).", "HSE06 DFPT permittivity and Born charges with their ground state (22 atoms, 108 k-points, further k-points of its own for the field's response, spin-polarised): 34 min on 32 vCPUs (AMD EPYC).", "Together these used 34 vCPU-hours."]}}